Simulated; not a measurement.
{"formula": "Hf2Ru3Sn", "space_group": "P4/mmm", "property": "orbital make-up of the electronic states", "method": {"name": "r²SCAN, with Löwdin's projections of the states", "program": "our DFT code", "known_error": "In our tests on 61 crystals, our DFT code and VASP agreed within 0.05 eV on a centre and 1 point on a share nine times in ten, but another choice of orbitals often changes a share by 10 to 60% of itself, and typically moves a centre by 0.1 eV, or by 0.3 for an early metal's d and 0.7 for a metal's p."}, "notes": ["Our DFT code projects the states on free atoms' orbitals, made orthogonal by Löwdin's method, and our own script averages over energy, so counts and shares are approximate.", "A shell's centre is the mean energy of the middle 80% of its filled states, over all its element's atoms, and its marks are the means around their 10% and 90% points. Its count includes its share of the bonds, so a formally empty shell has one too.", "Energies are from the Fermi level, and states are counted down to −12 eV, or −17 for Hf 5d, Sn 5s and Sn 5p. A shell may have gaps between its marks, so its centre is a mean and needn't be a level. Weight in a distant band can pull a mark far out, and the centre too.", "Densities of states are of both spins, and are converged to about 5%, except beside narrow peaks and in dips. Those at the Fermi level are averaged over about 0.1 eV, so beside a steep edge they take in its tail.", "The rest of the states lies in shells that aren't named, such as most elements' outer s, or in no orbital, as between the atoms. Most metals' empty p shells aren't projected on, so their neighbours' counts and shares take in part of that weight.", "These states are calculated without spin–orbit coupling, which would split Hf 5d and Sn 5p."], "structure": {"cell": {"a": 3.242, "c": 9.534}, "sites": [["Hf", "2g", 0, 0, 0.1696], ["Ru", "1c", 0.5, 0.5, 0], ["Ru", "2h", 0.5, 0.5, 0.3341], ["Sn", "1b", 0, 0, 0.5]], "relaxed_in": "r²SCAN", "starting_structure": "a calculated one from the Alexandria database"}, "values": {"filled_shells": {"Hf 5d": {"electrons_per_atom": 2.8, "centre_eV": -3.39, "lower_mark_eV": -5.1, "upper_mark_eV": -1.6}, "Ru 4d": {"electrons_per_atom": 7.5, "centre_eV": -3.05, "lower_mark_eV": -4.9, "upper_mark_eV": -1.7}, "Sn 5s": {"electrons_per_atom": 1.2, "centre_eV": -9.32, "lower_mark_eV": -11.2, "upper_mark_eV": -5.2}, "Sn 5p": {"electrons_per_atom": 2.6, "centre_eV": -4.8, "lower_mark_eV": -7.9, "upper_mark_eV": -1.9}}, "states_at_the_fermi_level_per_eV_per_atom": 0.23, "mean_states_per_eV_per_atom_in_ranges_from_the_fermi_level": {"−1.5 to 0 eV": 0.27, "−0.3 to 0 eV": 0.082, "0 to 0.3 eV": 0.48, "0 to 1.5 eV": 0.89}, "shares_at_the_fermi_level_percent": {"Ru 4d": 80, "Hf 5d": 11, "Sn 5p": 4, "the rest": 4}, "states_at_the_fermi_level_per_eV_per_atom_of_its_element": {"Hf 5d": 0.076, "Ru 4d": 0.37, "Sn 5s": 0.006, "Sn 5p": 0.059}}, "ground_state": {"method": "r²SCAN", "program": "our DFT code", "energy_above_hull_meV_per_atom": 92, "magnetic_order": "none"}, "notes_on_the_results": {"notes": ["Within 1.5 eV of the Fermi level the density of states, per eV and atom and averaged over about 0.1 eV, is highest (1.19) at +0.75 eV. Within 1.5 eV of the Fermi level it is lowest (0.056) at −0.25 eV."]}, "run_times": {"this_property": ["Our DFT code, r²SCAN single point with density of states (6 atoms, 484 k-points, 2,800-point k-mesh for the density of states): 28 s on 4 vCPUs (AMD EPYC)."]}}